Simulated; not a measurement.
{"formula": "BaGeRuO6", "space_group": "P312", "property": "relaxed structure and formation energy", "method": {"name": "r²SCAN", "program": "dft", "known_error": "On oxides and halides in our tests, it missed measured formation enthalpies by 0.07 eV per atom and volumes by 1% on average. Its competing phases and elements may have used any of our builds. Put on one zero, their energies agreed within 0.13 meV per atom in nine of ten, but about one magnetic run in fifty ended in another state."}, "notes": ["A learned potential took the relaxation's first steps, and DFT finished it. No distortion of lower symmetry was looked for, except any that an order of spins or orbitals brings, so the crystal may be unstable against one.", "The hull is built from a list of measured and predicted phases of these elements, in the same method. Most of those were relaxed by a learned potential and then loosely by DFT, which in a few left the potential's cell as it was.", "In our tests the cohesive energies of 22 transition metals missed by 0.4 eV per atom on average, and a compound carries its elements' errors in proportion.", "Our list of phases has no other structure of this formula, so none was compared.", "Its gap is called direct or indirect in the zone of the magnetic cell, which is twice as large as the crystal's primitive cell and folds its bands.", "The calculation leaves out spin–orbit coupling, which is strong on Ru, and can change or remove the moments, and with them the order and any gap.", "r²SCAN can choose the wrong magnetic order, or give one to a crystal that really has none."], "caution": "Some of these results are doubtful; see the notes after them.", "values": {"formation_energy_eV_per_atom": -1.787, "energy_above_hull_meV_per_atom": 55, "cohesive_energy_eV_per_atom": 5.04, "band_gap_eV": 0.48, "gap_is_direct": true, "least_direct_gap_eV": 0.48, "density_g_per_cm3": 5.21, "volume_Å3_per_atom": 14.4, "magnetic_order": "antiferromagnetic", "kind_of_order_is_decided_in_this_method": true, "net_moment_μB_per_formula_unit": 0.0, "dimensions_of_bonding": 3, "is_polar": false, "nearest_neighbours_Å": {"Ge–O": 1.9, "Ru–O": 1.91, "Ba–O": 2.7}, "neighbours": {"Ba": "6 O at 2.70 Å [BaO₆ octahedron, angles 81 to 99°; 6 more O at 3.56 Å]", "Ge": "6 O at 1.90 Å [GeO₆ octahedron, angles 79 to 102°]", "Ru": "6 O at 1.91 Å [RuO₆ octahedron, angles 78 to 102°]", "O": "1 Ge at 1.90 Å, 1 Ru at 1.91 Å (Ge–O–Ru 101°) and 1 Ba at 2.70 Å"}, "shortest_distances_of_other_pairs_Å": {"Ge–Ru": 2.95}, "lowest_mixture_of_other_formulas": [{"formula": "BaRu2O6", "space_group": "P-31m", "share_of_atoms": 0.5, "formation_energy_eV_per_atom": -1.666, "structure_is_by_analogy": true}, {"formula": "BaGe4O9", "space_group": "P321", "share_of_atoms": 0.259, "formation_energy_eV_per_atom": -2.097, "structure_is_from": "the Materials Project"}, {"formula": "BaGeO3", "space_group": "C2/c", "share_of_atoms": 0.185, "formation_energy_eV_per_atom": -2.502, "structure_is_from": "OQMD"}, {"formula": "O2", "space_group": "C2/m", "share_of_atoms": 0.056, "formation_energy_eV_per_atom": -0.028, "structure_is_from": "the Materials Project"}], "energy_above_that_mixture_meV_per_atom": 55}, "structure": {"cell": {"a": 5.11, "c": 5.733}, "sites": [["Ba", "1a", 0, 0, 0], ["Ge", "1d", "1/3", "2/3", 0.5], ["Ru", "1f", "2/3", "1/3", 0.5], ["O", "6l", 0.0019, 0.3973, 0.311]], "relaxed_in": "r²SCAN", "before_relaxation": {"source": "a calculated one from the Alexandria database", "space_group": "P312", "cell": {"a": 5.187, "c": 5.791}, "sites": [["Ba", "1a", 0, 0, 0], ["Ge", "1d", "1/3", "2/3", 0.5], ["Ru", "1f", "2/3", "1/3", 0.5], ["O", "6l", 0.0024, 0.3969, 0.3105]]}}, "notes_on_the_results": {"notes": ["In a separate calculation of its elastic constants at 0 K, a strain lowered the structure's energy, so it came out mechanically unstable. These values are for it undistorted.", "Through its 6 O, Ba shares corners with 6 Ge and 6 Ru. Through its 6 O, Ge shares edges with 3 Ru, and corners with 6 Ba. Through its 6 O, Ru shares edges with 3 Ge, and corners with 6 Ba.", "The formation energy is relative to bcc Ba, diamond Ge, hcp Ru and O₂ molecules.", "In its magnetic order, a distortion strains the crystal by up to 2.9% and shifts atoms by up to 0.07 Å, which is averaged out in the structure that is given. Before that averaging, Ru has 6 O (2 at 1.85, 2 at 1.94 and 2 at 1.95 Å).", "Without a U, the gap in r²SCAN of a compound with moments on an open d shell can be several times too narrow."]}, "run_times": {"relaxation_and_ground_state": ["The learned potential PET-MAD, first guess at the structure, which DFT may not use (9 atoms): 14 s on 4 vCPUs (AMD EPYC).", "r²SCAN single point, 9 runs: from 11 s (9 atoms, 180 k-points, light settings) to 21 s (18 atoms, 108 k-points, spin-polarised, light settings) on 4 vCPUs (AMD EPYC), summing to 2.4 min.", "r²SCAN single point, 7 runs (spin-polarised): from 14 s (18 atoms, 90 k-points, light settings) to 64 s (18 atoms, 450 k-points) on 16 vCPUs (AMD EPYC), summing to 3.6 min.", "r²SCAN relaxation, 5 runs (spin-polarised): from 18 s (9 atoms, 448 k-points, 6 steps) to 52 s (18 atoms, 150 k-points, 10 steps) on 16 vCPUs (AMD EPYC), summing to 2.6 min.", "r²SCAN single point with band energies, 2 runs (18 atoms, 450 k-points, spin-polarised): 54 s (bands at 5 k-points) and 86 s (bands at 174 k-points) on 16 vCPUs (AMD EPYC).", "Together these used 2.5 vCPU-hours."]}}